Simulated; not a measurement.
{"formula": "Sr2Mg2Au", "space_group": "C2/c", "property": "Mössbauer parameters", "of": {"nucleus": "197Au"}, "method": {"name": "r²SCAN", "program": "dft", "known_error": "Those of linear gold(I) were 11 to 38% too small, and those of square-planar gold(III) up to 1.9 mm/s off, most of all where the measured one is near zero."}, "notes": ["Spin–orbit coupling is left out, which can move the gradients at and beside Au. In our tests it moved some heavy elements' by next to nothing, and Bi's in Bi₂Se₃ by over half.", "The line was fitted to shifts from −1.47 to +2.45 mm/s, so one outside that range may be further off."], "structure": {"cell": {"a": 12.229, "b": 6.924, "c": 7.635, "beta": 107.56}, "sites": [["Sr", "8f", 0.1538, 0.0813, 0.1379], ["Mg", "8f", 0.0961, 0.3997, 0.4648], ["Au", "4e", 0, 0.7172, 0.25]], "relaxed_in": "r²SCAN", "starting_structure": "a calculated one from the Alexandria database"}, "values": {"sites": {"Au": {"isomer_shift_mm_per_s": null, "quadrupole_splitting_mm_per_s": -0.76, "Vzz_1e21_V_per_m2": -6.82, "asymmetry": 0.57, "Vzz_axis": "at 82° to its shortest bond (to Mg)"}}}, "ground_state": {"method": "r²SCAN", "program": "dft", "energy_above_hull_meV_per_atom": 74, "magnetic_order": "none"}, "notes_on_the_results": {"notes": ["The parameters are for atoms at rest. Velocities are for the γ ray of 77.3 keV. The splitting has the sign of eQVzz, for the ground level's tabulated quadrupole moment Q of +547 mb (Stone, IAEA, INDC(NDS)-0833, 2021).", "At Au the isomer shift comes out as +5.76 mm/s.", "By Löwdin's projections in the DFT code, Au's d orbitals hold 9.75 electrons, and dxy + dx²−y² − (dxz + dyz)/2 − dz² is 0.00, with z along the axis of Vzz. These counts move charge from anions to cations, so they compare only between sites with like neighbours, and to about 0.03 electron. A positive imbalance makes Vzz more positive, but uneven p orbitals, which aren't counted, often outweigh it.", "The isomer shift is against a source in Pt, from the density at the nucleus by a straight line that is fitted to the measured shifts of 12 sites. It misses those by nearly a fifth of their range, so the shift isn't given as a value."]}, "run_times": {"this_property": ["r²SCAN single point with electric field gradients (10 atoms, 1,296 k-points): 60 s on 16 vCPUs (Intel Xeon).", "r²SCAN single point with electric field gradients on a coarser k-mesh as a check (10 atoms, 648 k-points): 2.9 min on 4 vCPUs (Intel Xeon).", "r²SCAN single point (10 atoms, 288 k-points): 21 s on 16 vCPUs (Intel Xeon).", "Together these used 33 vCPU-minutes."]}}